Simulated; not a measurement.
{"material": "amorphous SiO₂/largely crystalline HfO₂ with an oxide layer of 50% Al and 50% Ta", "family": "dipole layers between amorphous silica and largely crystalline hafnia", "design": {"dopant": "Ta", "codopant": "Al", "share": 50}, "added_cations_1e14_per_cm2": {"Al": 3.63, "Ta": 3.63}, "method": "Learned potentials made this structure. NEP89 quenched the two films, and PET-MAD relaxed them, and then, with every mass set to 25 u, melted the middle of the stack at 5000 K, held it at 3200 K for 4.5 ps, cooled it to 1400 K in 9 ps and then to 100 K, and relaxed it. r²SCAN at 500 eV (PAW, Γ point, dipole correction) then relaxed it for up to 12 steps, towards 0.12 eV/Å. Atoms tagged 0 stayed where the potentials put them, and those tagged 2 moved as one body. The undoped stacks' and crystalline oxides' values were calculated beforehand in the DFT code, with the same PAW files. A threshold shift is the vacuum step of a blank, which is the same stack with a layer of HfO₂, less this stack's.", "check_against_measurements": "This method missed its check: for six elements, differences between mean shifts were 0.32 V off, where 0.25 was allowed and predicting no change gives 0.44. That supports a large change's direction, and not its size. The other quantities are unchecked. Measured with Al alone, in other stacks: +40 mV for each 10¹⁴/cm² (Suarez-Segovia et al., IEEE Electron Device Letters), and +0.12 V for 0.56 nm of its oxide (Zheng et al., IEEE Transactions on Electron Devices, 2022).", "limits": "There is no silicon channel, gate metal or fixed charge, and the layer was put at the interface by hand. The potentials have no explicit long-range electrostatics. PET-MAD's energies favour large dipoles more than r²SCAN's do, so it probably exaggerates differences between layers. The slab's free faces can set its gap. The melt's height is fixed by an assumed volume for each oxide, which the added thickness mostly repeats.", "note": "This is one small glass. Its step scatters from glass to glass by 0.6 to 1.2 V, depending on the layer, so only the mean of many is a prediction. A state's shares are as the DFT code divides it among the atoms, and another division would give other shares.", "zero_of_the_shifts": "The blank only adds HfO₂ to HfO₂, which should shift nothing, yet its vacuum step lies 0.26 ± 0.05 V from that of the stack with no layer, for an unknown cause. So the zero of these shifts is unsure by about that much, and those from the blank were mostly more negative than the measured ones.", "threshold_shift_of_all_cells_V": {"mean": 0.101, "standard_error": 0.066, "cells": 125, "mean_from_the_stack_with_no_layer": 0.368}, "r2SCAN": {"vacuum_step_hafnia_less_silica_eV": -1.779, "slab_gap_eV": 4.378, "highest_filled_state_shares": {"Si": 0.0, "O": 0.95, "Hf": 0.03, "Ta": 0.0, "Al": 0.0}, "lowest_empty_state_shares": {"Si": 0.01, "O": 0.36, "Hf": 0.09, "Ta": 0.54, "Al": 0.02}, "threshold_shift_V": -0.005, "largest_force_left_eV_per_angstrom": 0.114, "dopants": {"Al": {"effective_coordination_number": 3.77, "oxygen_bond_angstrom": 1.757, "share_of_its_oxygens_on_Si": 0.33, "share_of_its_oxygens_on_Hf": 0.47}, "Ta": {"effective_coordination_number": 4.57, "oxygen_bond_angstrom": 1.906, "share_of_its_oxygens_on_Si": 0.24, "share_of_its_oxygens_on_Hf": 0.47}}, "Si_O_Si_bridges": 43, "oxygens_on_one_Si": 10, "O_O_bonds": 0}, "structure_from_the_learned_potentials": {"cell_angstrom": [10.5, 10.5, 29.0], "elements": "Si Si Si O O Si O Si O O O O O Si O Si O Si O O O Si O O Si O O O O O Si Si Si O Si Si O Si O O O O Si O Si O O O O O Si Si O O O Si Si O O O Si O O Si O O O O O O O O O O Hf O Hf Hf Hf O O Hf O O O O O O Hf Hf O Hf Hf O O Hf Hf O O Hf Hf Hf O O O Hf O Hf O Hf Hf O O O O O Hf O O Hf O O O O O O O O O O Hf O O O O O Hf O O Hf O O O Hf O O O Ta Ta O O O O O Al O O O O O Ta Al Al O O O Al Ta", "tags": "011111111000010101011101111100100011001111100111110000000001000010010111211122221121122112212122121221212111221211121122111121211211222121222221111111111111111111111111", "positions_angstrom": [[6.223, 4.49, 6.522], [6.294, 4.307, 9.649], [8.588, 2.606, 10.459], [2.781, 3.989, 10.546], [8.298, 8.214, 15.304], [1.835, 5.344, 10.499], [0.845, 5.088, 9.248], [4.093, 8.478, 11.943], [1.164, 5.637, 11.947], [4.187, 0.811, 5.871], [7.568, 8.087, 5.973], [6.368, 3.982, 8.05], [7.666, 4.291, 5.774], [4.54, 6.099, 13.971], [9.73, 7.758, 7.454], [3.846, 2.772, 10.891], [4.166, 2.169, 8.065], [8.104, 0.222, 12.016], [9.373, 4.705, 7.708], [8.545, 1.792, 11.875], [2.646, 8.924, 11.203], [9.166, 8.117, 11.35], [4.89, 8.663, 6.326], [9.186, 7.34, 12.732], [8.575, 9.741, 14.852], [5.968, 5.846, 9.939], [7.818, 7.635, 10.594], [6.985, 10.484, 10.83], [3.679, 10.112, 8.165], [10.27, 10.38, 7.182], [7.476, 0.168, 9.265], [9.988, 9.17, 8.195], [6.169, 7.696, 6.782], [6.127, 0.39, 8.347], [6.345, 7.408, 9.956], [2.993, 3.295, 13.686], [9.416, 6.224, 5.424], [9.2, 7.764, 5.919], [10.038, 3.168, 10.11], [3.758, 4.698, 13.645], [6.148, 6.006, 13.79], [3.9, 7.143, 12.865], [1.6, 8.197, 10.127], [8.571, 9.499, 8.872], [10.389, 3.931, 8.721], [5.189, 8.206, 10.757], [8.234, 1.594, 9.239], [7.68, 3.929, 10.397], [2.434, 6.788, 9.941], [9.286, 9.728, 11.565], [9.216, 4.729, 6.078], [3.746, 9.859, 6.545], [6.428, 7.874, 8.405], [5.076, 3.48, 5.916], [2.205, 9.547, 6.004], [0.645, 10.102, 5.848], [0.906, 2.618, 6.179], [0.977, 9.071, 8.816], [0.717, 1.18, 5.376], [5.259, 3.406, 10.471], [3.995, 2.358, 6.445], [5.842, 6.102, 6.483], [2.51, 2.918, 6.053], [4.596, 0.791, 8.828], [4.035, 1.22, 10.299], [0.59, 2.769, 7.799], [10.373, 3.712, 5.502], [0.121, 7.769, 10.71], [10.183, 8.895, 5.153], [9.414, 2.31, 15.172], [2.464, 8.423, 16.46], [4.184, 6.44, 15.496], [9.714, 4.591, 22.025], [6.318, 5.833, 18.1], [7.984, 4.767, 18.039], [4.355, 3.067, 19.604], [0.965, 0.456, 22.318], [6.214, 8.364, 23.414], [2.71, 3.118, 23.417], [6.214, 9.838, 22.025], [4.568, 0.535, 20.162], [9.67, 2.229, 19.73], [6.213, 1.866, 21.832], [9.664, 0.917, 18.202], [2.506, 5.955, 17.936], [4.462, 1.821, 23.79], [0.964, 1.826, 23.79], [5.272, 9.157, 16.058], [6.061, 2.133, 19.759], [9.713, 3.12, 23.417], [2.715, 9.841, 22.031], [9.87, 7.245, 19.733], [6.21, 3.116, 23.416], [1.211, 8.343, 19.502], [0.964, 7.074, 23.79], [9.717, 8.369, 23.419], [4.629, 9.991, 18.104], [2.714, 1.868, 21.831], [3.989, 0.659, 16.546], [4.463, 0.454, 22.316], [4.461, 5.703, 22.31], [7.918, 10.298, 18.324], [6.217, 7.114, 21.828], [4.453, 6.092, 20.262], [7.959, 1.821, 23.788], [0.706, 10.026, 18.401], [2.228, 2.762, 17.786], [2.727, 1.885, 19.708], [7.964, 7.071, 23.784], [0.963, 5.708, 22.314], [6.108, 7.052, 19.562], [0.96, 4.268, 23.843], [7.937, 0.786, 20.146], [9.733, 6.228, 17.988], [0.793, 0.681, 20.18], [4.462, 4.262, 23.838], [1.112, 4.412, 18.286], [0.985, 5.83, 20.1], [9.72, 1.87, 21.833], [2.714, 8.367, 23.417], [6.462, 8.904, 18.82], [7.182, 3.145, 16.94], [7.292, 3.523, 14.211], [9.768, 3.655, 18.229], [7.962, 4.264, 23.839], [7.708, 3.352, 19.613], [9.716, 9.841, 22.03], [9.235, 8.99, 19.143], [1.07, 3.19, 19.944], [6.213, 4.588, 22.025], [2.702, 6.988, 19.7], [5.82, 1.29, 14.779], [4.465, 7.069, 23.783], [2.712, 7.118, 21.83], [9.724, 7.12, 21.831], [3.025, 2.538, 15.078], [7.962, 5.703, 22.312], [4.12, 7.928, 18.442], [2.71, 4.59, 22.028], [7.963, 0.453, 22.317], [4.466, 9.511, 23.842], [7.962, 9.513, 23.842], [0.966, 9.516, 23.847], [9.701, 7.023, 16.047], [4.738, 9.567, 12.996], [2.691, 10.141, 14.396], [8.232, 5.522, 16.022], [1.274, 9.342, 15.316], [10.462, 3.752, 14.708], [8.033, 0.2, 16.1], [1.233, 0.434, 16.472], [10.46, 8.717, 16.863], [8.021, 6.23, 20.064], [10.129, 9.927, 14.439], [2.563, 1.647, 16.472], [0.645, 7.3, 14.6], [0.676, 4.62, 16.148], [3.58, 2.422, 12.453], [2.692, 0.111, 18.606], [1.327, 3.41, 13.504], [7.402, 2.151, 15.436], [0.128, 6.453, 13.069], [7.556, 5.243, 14.394], [6.18, 0.898, 18.126], [9.496, 5.136, 13.832], [7.725, 10.359, 13.555], [3.475, 7.083, 16.887], [4.632, 10.308, 14.801]]}, "structure_after_r2SCAN": {"cell_angstrom": [10.5, 10.5, 29.0], "elements": "Si Si Si O O Si O Si O O O O O Si O Si O Si O O O Si O O Si O O O O O Si Si Si O Si Si O Si O O O O Si O Si O O O O O Si Si O O O Si Si O O O Si O O Si O O O O O O O O O O Hf O Hf Hf Hf O O Hf O O O O O O Hf Hf O Hf Hf O O Hf Hf O O Hf Hf Hf O O O Hf O Hf O Hf Hf O O O O O Hf O O Hf O O O O O O O O O O Hf O O O O O Hf O O Hf O O O Hf O O O Ta Ta O O O O O Al O O O O O Ta Al Al O O O Al Ta", "tags": "011111111000010101011101111100100011001111100111110000000001000010010111211122221121122112212122121221212111221211121122111121211211222121222221111111111111111111111111", "positions_angstrom": [[6.223, 4.49, 6.522], [6.279, 4.277, 9.651], [8.591, 2.596, 10.439], [2.798, 3.96, 10.495], [8.073, 8.016, 15.153], [1.844, 5.304, 10.448], [0.88, 5.078, 9.18], [3.998, 8.359, 11.874], [1.109, 5.544, 11.867], [4.187, 0.811, 5.871], [7.568, 8.087, 5.973], [6.368, 3.982, 8.05], [7.666, 4.291, 5.774], [4.384, 5.923, 13.842], [9.73, 7.758, 7.454], [3.834, 2.73, 10.864], [4.166, 2.169, 8.065], [8.081, 0.19, 11.972], [9.373, 4.705, 7.708], [8.576, 1.743, 11.834], [2.563, 8.882, 11.194], [9.112, 8.057, 11.308], [4.89, 8.663, 6.326], [9.105, 7.214, 12.647], [8.397, 9.548, 14.75], [5.921, 5.808, 9.93], [7.751, 7.62, 10.566], [6.968, 10.478, 10.795], [3.679, 10.112, 8.165], [10.27, 10.38, 7.182], [7.478, 0.172, 9.24], [9.988, 9.17, 8.195], [6.169, 7.696, 6.782], [6.127, 0.39, 8.347], [6.29, 7.37, 9.93], [2.768, 3.158, 13.578], [9.416, 6.224, 5.424], [9.2, 7.764, 5.919], [10.036, 3.189, 10.116], [3.473, 4.589, 13.594], [5.967, 5.723, 13.572], [3.78, 7.001, 12.753], [1.551, 8.157, 10.102], [8.571, 9.499, 8.872], [10.389, 3.931, 8.721], [5.104, 8.15, 10.697], [8.237, 1.599, 9.212], [7.667, 3.911, 10.406], [2.42, 6.768, 9.927], [9.244, 9.656, 11.581], [9.216, 4.729, 6.078], [3.746, 9.859, 6.545], [6.428, 7.874, 8.405], [5.076, 3.48, 5.916], [2.205, 9.547, 6.004], [0.645, 10.102, 5.848], [0.906, 2.618, 6.179], [0.977, 9.071, 8.816], [0.717, 1.18, 5.376], [5.263, 3.351, 10.476], [3.995, 2.358, 6.445], [5.842, 6.102, 6.483], [2.51, 2.918, 6.053], [4.596, 0.791, 8.828], [4.026, 1.181, 10.29], [0.59, 2.769, 7.799], [10.373, 3.712, 5.502], [0.056, 7.715, 10.639], [10.183, 8.895, 5.153], [9.271, 2.02, 14.994], [2.327, 8.197, 16.296], [4.127, 6.285, 15.379], [9.43, 4.334, 21.834], [6.052, 5.566, 17.908], [7.729, 4.521, 17.813], [4.077, 2.81, 19.44], [0.681, 0.199, 22.127], [5.93, 8.108, 23.224], [2.426, 2.861, 23.226], [5.93, 9.581, 21.834], [4.303, 0.282, 19.987], [9.396, 1.986, 19.544], [5.929, 1.609, 21.641], [9.399, 0.672, 18.04], [2.254, 5.708, 17.734], [4.178, 1.564, 23.599], [0.679, 1.569, 23.599], [5.112, 8.999, 15.976], [5.788, 1.887, 19.578], [9.429, 2.863, 23.226], [2.431, 9.584, 21.84], [9.592, 6.985, 19.539], [5.926, 2.86, 23.225], [0.93, 8.084, 19.35], [0.679, 6.817, 23.599], [9.432, 8.112, 23.228], [4.365, 9.75, 17.944], [2.43, 1.612, 21.64], [3.715, 0.462, 16.421], [4.179, 0.197, 22.125], [4.177, 5.446, 22.119], [7.636, 10.046, 18.167], [5.932, 6.858, 21.637], [4.168, 5.826, 20.077], [7.675, 1.565, 23.597], [0.436, 9.771, 18.239], [1.95, 2.5, 17.629], [2.455, 1.629, 19.526], [7.68, 6.814, 23.592], [0.678, 5.451, 22.123], [5.826, 6.781, 19.37], [0.675, 4.011, 23.652], [7.662, 0.535, 19.973], [9.453, 5.984, 17.787], [0.516, 0.434, 20.008], [4.178, 4.006, 23.647], [0.851, 4.158, 18.11], [0.712, 5.569, 19.896], [9.435, 1.614, 21.642], [2.43, 8.11, 23.226], [6.195, 8.655, 18.68], [7.002, 2.9, 16.705], [7.187, 3.253, 13.962], [9.511, 3.424, 18.062], [7.678, 4.007, 23.648], [7.426, 3.099, 19.392], [9.432, 9.584, 21.839], [8.969, 8.726, 18.928], [0.799, 2.94, 19.773], [5.928, 4.331, 21.834], [2.422, 6.735, 19.51], [5.583, 1.13, 14.674], [4.181, 6.812, 23.592], [2.428, 6.861, 21.639], [9.44, 6.863, 21.64], [2.727, 2.367, 14.951], [7.678, 5.446, 22.121], [3.884, 7.665, 18.298], [2.426, 4.334, 21.837], [7.679, 0.196, 22.126], [4.181, 9.254, 23.651], [7.678, 9.256, 23.651], [0.682, 9.26, 23.656], [9.468, 6.788, 15.861], [4.644, 9.417, 12.94], [2.493, 9.929, 14.244], [7.996, 5.283, 15.801], [1.105, 9.08, 15.16], [10.246, 3.5, 14.494], [7.832, -0.026, 15.996], [0.998, 0.165, 16.327], [10.293, 8.423, 16.707], [7.747, 5.982, 19.882], [9.947, 9.667, 14.329], [2.277, 1.416, 16.3], [0.498, 7.06, 14.497], [0.424, 4.354, 15.953], [3.502, 2.336, 12.4], [2.423, -0.172, 18.474], [1.125, 3.228, 13.278], [7.239, 1.897, 15.217], [-0.006, 6.253, 12.958], [7.388, 4.975, 14.159], [5.912, 0.661, 17.957], [9.315, 4.933, 13.631], [7.617, 10.357, 13.5], [3.282, 6.824, 16.735], [4.431, 10.131, 14.72]]}, "run_times": ["melt and quench of 2 cells with the learned potential PET-MAD, 64 runs (168 atoms): 2,241 to 5,120 s each on 4 vCPUs (AMD EPYC, Intel Xeon).", "r²SCAN relaxation, 128 runs (168 atoms): 85 to 1,260 s each on 16 vCPUs (AMD EPYC, Intel Xeon).", "HSE06 single point, 3 runs (168 atoms): 426 to 1,190 s each on 16 vCPUs (AMD EPYC, Intel Xeon)."]}